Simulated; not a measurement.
{"formula": "Ca4MgF10", "space_group": "I4/m", "property": "effective masses", "method": {"name": "r²SCAN without spin–orbit coupling or phonons, as the bare bands' conductivity masses, averaged over each edge's carriers at 300 K", "program": "The DFT code and BoltzTraP2 26.3.1", "known_error": "In our tests against HSE06 with spin–orbit coupling, r²SCAN's mean masses were 8% off for the electrons of 12 semiconductors and 13% off for the holes of nine, which were mostly too light."}, "notes": ["A carrier's mass is the harmonic mean over directions.", "The distance to the next band is the least at one k-point, among the states within 0.1 eV of the edge.", "Coordinates of k are in the reciprocal axes of the conventional cell.", "The remaining notes are on the crystal's structure and ground state.", "The gap of a halide in r²SCAN is typically 25 to 35% too narrow, by our tests."], "values": {"electron_mass_mₑ": 0.58, "electron_masses_by_direction_mₑ": {"in the ab plane": 0.58, "along c": 0.57}, "electron_density_of_states_mass_mₑ": 0.57, "effective_density_of_conduction_states_at_300_K_per_cm3": 1.1e+19, "conduction_bottom_at": "Γ", "distance_to_the_next_conduction_band_eV": 1.18, "hole_mass_mₑ": 2.4, "hole_masses_by_direction_mₑ": {"in the ab plane": 2.6, "along c": 2.1}, "hole_density_of_states_mass_mₑ": 7.4, "effective_density_of_valence_states_at_300_K_per_cm3": 5.1e+20, "valence_top_at": "zone-boundary point k = (1, 0, 0)", "distance_to_the_next_valence_band_eV": 0.01}, "structure": {"cell": {"a": 8.444, "c": 5.347}, "sites": [["Ca", "8h", 0.2028, 0.3992, 0], ["Mg", "2a", 0, 0, 0], ["F", "4d", 0, 0.5, 0.25], ["F", "16i", 0.0969, 0.1913, 0.2391]], "relaxed_in": "r²SCAN", "starting_structure": "a calculated one from the Alexandria database"}, "ground_state": {"method": "r²SCAN", "program": "dft", "energy_above_hull_meV_per_atom": 55, "magnetic_order": "none"}, "run_times": {"this_property": ["r²SCAN single point with band energies (15 atoms, 45 k-points, bands at 50 k-points): 14 s on 4 vCPUs (AMD EPYC).", "r²SCAN single point with band energies, 4 runs (15 atoms, 45 k-points): from 10 s to 19 s (both of those: bands at 320 k-points) on 16 vCPUs (AMD EPYC), summing to 56 s.", "BoltzTraP2, band interpolation and Boltzmann transport (15 atoms, 12 bands, 572 irreducible k-points): 10 s on 4 vCPUs (AMD EPYC).", "Together these used 17 vCPU-minutes."]}}